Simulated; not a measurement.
{"formula": "Mg2Ti", "space_group": "P-3m1", "property": "relaxed structure and formation energy", "method": {"name": "r²SCAN", "program": "dft", "known_error": "On alloys and other crystals with few anions or none in our tests, it missed measured formation enthalpies by 0.05 eV per atom and volumes by 1.5% on average. Its competing phases and elements may have used any of our builds. Put on one zero, their energies agreed within 0.13 meV per atom in nine of ten, but about one magnetic run in fifty ended in another state."}, "notes": ["A learned potential took the relaxation's first steps, and DFT finished it. No distortion of lower symmetry was looked for, except any that an order of spins or orbitals brings, so the crystal may be unstable against one.", "The hull is built from a list of measured and predicted phases of these elements, in the same method. Most of those were relaxed by a learned potential and then loosely by DFT, which in a few left the potential's cell as it was.", "In our tests the cohesive energies of 22 transition metals missed by 0.4 eV per atom on average, and a compound carries its elements' errors in proportion.", "The states at the Fermi level are averaged over about 0.1 eV.", "A label such as Mg1 counts that element's sites, in the structure's order.", "The formation energy is relative to hcp Mg and ω-Ti (lower in r²SCAN than its usual form)."], "caution": "Some of these results are doubtful; see the notes after them.", "values": {"formation_energy_eV_per_atom": 0.055, "energy_above_hull_meV_per_atom": 55, "cohesive_energy_eV_per_atom": 2.65, "band_gap_eV": 0.0, "states_at_fermi_level_per_eV_per_atom": 0.53, "unenhanced_sommerfeld_coefficient_mJ_per_K2_per_mol_of_atoms": 1.25, "density_g_per_cm3": 2.62, "volume_Å3_per_atom": 20.4, "magnetic_order": "antiferromagnetic", "kind_of_order_is_decided_in_this_method": false, "net_moment_μB_per_formula_unit": 0.0, "dimensions_of_bonding": 3, "is_polar": false, "nearest_neighbours_Å": {"Ti–Ti": 2.79, "Mg–Mg": 3.07, "Mg–Ti": 3.07}, "neighbours": {"Mg1": "12 Mg (6 at 3.07 and 6 at 3.15 Å) [anticuboctahedron]", "Mg2": "3 Ti at 3.07 Å and 9 Mg (6 at 3.07 and 3 at 3.15 Å) [anticuboctahedron]", "Ti": "9 Ti (3 at 2.79 and 6 at 3.07 Å) and 3 Mg at 3.07 Å [anticuboctahedron]"}, "lowest_mixture_of_other_formulas": [{"formula": "Mg", "share_of_atoms": 0.667}, {"formula": "Ti", "share_of_atoms": 0.333}], "energy_above_that_mixture_meV_per_atom": 55}, "structure": {"cell": {"a": 3.071, "c": 14.984}, "sites": [["Mg", "2d", "1/3", "2/3", 0.0869], ["Mg", "2d", "1/3", "2/3", 0.739], ["Ti", "2d", "1/3", "2/3", 0.4281]], "relaxed_in": "r²SCAN", "before_relaxation": {"source": "a calculated one from the Open Quantum Materials Database", "space_group": "P-3m1", "cell": {"a": 3.078, "c": 14.971}, "sites": [["Mg", "2d", "1/3", "2/3", 0.087], ["Mg", "2d", "1/3", "2/3", 0.7372], ["Ti", "2d", "1/3", "2/3", 0.4292]]}}, "notes_on_the_results": {"notes": ["Learned potentials relaxed some other structures of this formula and put them higher, and DFT didn't calculate them, so one may still be lower. The nearest are in space groups Cmcm, P2_1/m and C2/m, and are estimated to lie about 45, 70 and 85 meV per atom higher.", "The relaxed crystal is itself among the listed phases, one from OQMD.", "The magnetic order is undecided, since the lowest states are too close to rank with confidence. Only some starts reach its moments, and DFT often gives such a metal moments that the real one lacks, so this one's may not be real."]}, "run_times": {"relaxation_and_ground_state": ["The learned potential PET-MAD, first guess at the structure, which DFT may not use (6 atoms): 13 s on 4 vCPUs (AMD EPYC).", "r²SCAN single point, 13 runs: from 6 s (6 atoms, 576 k-points, light settings) to 45 s (6 atoms, 972 k-points, spin-polarised) on 4 vCPUs (AMD EPYC), summing to 2.7 min.", "r²SCAN single point, 4 runs (12 atoms, spin-polarised, light settings): from 15 s to 23 s (both of those: 384 k-points) on 16 vCPUs (AMD EPYC), summing to 73 s.", "r²SCAN relaxation (6 atoms, 288 k-points, 5 steps): 9 s on 4 vCPUs (AMD EPYC).", "r²SCAN relaxation (6 atoms, 972 k-points, spin-polarised, 4 steps): 27 s on 16 vCPUs (AMD EPYC).", "r²SCAN single point with band energies (6 atoms, 972 k-points, bands at 192 k-points, spin-polarised): 20 s on 16 vCPUs (AMD EPYC).", "Together these used 44 vCPU-minutes."]}}